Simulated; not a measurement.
{"formula": "GaTe", "space_group": "R-3m", "property": "Seebeck coefficient against doping and temperature", "of": {"carriers": "holes"}, "method": {"name": "Boltzmann equation at a constant relaxation time, on r²SCAN's bands with spin–orbit coupling and without rVV10", "program": "The DFT code and BoltzTraP2 26.3.1", "known_error": "In our tests on 18 doped crystals with gaps under 1 eV in r²SCAN, it missed 76 measured coefficients by 24 μV/K in the median, and nine in ten by under 100. Our checks add no k-points between the lines that a note describes, so a value can occasionally be off by several times what they show, above all where many bands cross near an edge, as in a supercell."}, "notes": ["Each mass is that of one parabolic band with as many holes and the same conductivity or Seebeck coefficient. Those are of the holes alone, and count the undoped crystal's own among them.", "The values without an axis are for grains of all orientations side by side.", "While one sign of carrier conducts, the coefficient depends on how the relaxation time changes with energy, and not on its length. The second set of values has scattering in proportion to the density of states, which in doped crystals missed measurements by more, nearly always falling short, and sometimes had the wrong sign.", "The highest power factor is sought among the dopings of 10¹⁷ to 10²¹ per cm³ that give the coefficient the carriers' own sign, and leave the Fermi level within 0.5 eV of the gap.", "Doping only moves the Fermi level in the static crystal's bands, which is crude at 10²¹ per cm³. Phonon drag and polarons are left out, and whether the crystal can be so doped or so heated isn't calculated."], "caution": "Some of these results are doubtful; see the notes after them.", "values": {"net_doping_per_cm3": [1e+18, 1e+19, 1e+20, 1e+21], "seebeck_coefficient_microvolt_per_K": {"300 K": [338, 160, 51, null], "600 K": [200, 245, 99, null], "900 K": [-23, 192, 138, null]}, "seebeck_coefficient_with_scattering_by_density_of_states_microvolt_per_K": {"300 K": [277, 106, 22, null], "600 K": [252, 183, 50, null], "900 K": [85, 179, 79, null]}, "seebeck_coefficient_by_axis_microvolt_per_K": {"a": {"300 K": [340, 164, 59, null], "600 K": [24, 250, 112, null], "900 K": [-181, 106, 154, null]}, "c": {"300 K": [338, 159, 48, null], "600 K": [305, 244, 93, null], "900 K": [128, 240, 131, null]}}, "conductivity_over_relaxation_time_1e18_per_ohm_m_s": {"300 K": [0.12, 1.1, 8.2, null], "600 K": [0.17, 0.96, 7.8, null], "900 K": [0.76, 1.1, 7.4, null]}, "conductivity_over_relaxation_time_by_axis_1e18_per_ohm_m_s": {"a": {"300 K": [0.048, 0.45, 3.8, null], "600 K": [0.093, 0.42, 3.8, null], "900 K": [0.56, 0.59, 3.7, null]}, "c": {"300 K": [0.25, 2.4, 17, null], "600 K": [0.31, 2.0, 16, null], "900 K": [1.2, 2.1, 15, null]}}, "undoped_seebeck_coefficient_microvolt_per_K": {"300 K": -21, "600 K": -54, "900 K": -63}, "undoped_seebeck_coefficient_with_scattering_by_density_of_states_microvolt_per_K": {"300 K": 302, "600 K": 117, "900 K": 58}, "undoped_seebeck_coefficient_by_axis_microvolt_per_K": {"a": {"300 K": -365, "600 K": -257, "900 K": -214}, "c": {"300 K": 288, "600 K": 144, "900 K": 95}}, "undoped_conductivity_over_relaxation_time_1e18_per_ohm_m_s": {"300 K": 0.0016, "600 K": 0.14, "900 K": 0.76}, "undoped_conductivity_over_relaxation_time_by_axis_1e18_per_ohm_m_s": {"a": {"300 K": 0.0011, "600 K": 0.1, "900 K": 0.59}, "c": {"300 K": 0.0025, "600 K": 0.21, "900 K": 1.1}}, "undoped_carriers_of_each_sign_per_cm3": {"300 K": 7000000000000000.0, "600 K": 6.7e+17, "900 K": 4.1e+18}, "fermi_level_below_the_valence_band_top_eV": {"300 K": [-0.03, 0.04, 0.21, null], "600 K": [-0.12, 0.0, 0.19, null], "900 K": [-0.14, -0.06, 0.17, null]}, "conductivity_mass_in_electron_masses": {"300 K": [0.24, 0.26, 0.35, null], "600 K": [0.29, 0.3, 0.36, null], "900 K": [0.33, 0.33, 0.38, null]}, "seebeck_mass_in_electron_masses": {"300 K": [0.3, 0.31, 0.37, null], "600 K": [0.33, 0.34, 0.38, null], "900 K": [0.36, 0.36, 0.39, null]}, "highest_power_factor_over_relaxation_time_1e10_W_per_m_K2_s": {"300 K": 2.9, "600 K": 8.0, "900 K": 14}, "doping_at_that_power_factor_per_cm3": {"300 K": 2e+19, "600 K": 5e+19, "900 K": 1e+20}, "seebeck_coefficient_at_that_power_factor_microvolt_per_K": {"300 K": 129, "600 K": 132, "900 K": 130}, "gap_of_these_bands_eV": 0.35}, "structure": {"cell": {"a": 4.083, "c": 25.264}, "sites": [["Ga", "6c", 0, 0, 0.0478], ["Te", "6c", 0, 0, 0.2361]], "relaxed_in": "r²SCAN+rVV10", "starting_structure": "a guess, made by putting other elements into another crystal's structure, and relaxing or resizing it with learned potentials"}, "ground_state": {"method": "r²SCAN+rVV10", "program": "dft", "energy_above_hull_meV_per_atom": 6, "magnetic_order": "none"}, "notes_on_the_results": {"notes": ["The undoped crystal's own electrons and holes change the coefficient by 10 μV/K or more up to 10¹⁸ per cm³ at 600 K and up to 10¹⁹ at 900 K, and the second set's often at heavier doping and lower temperature too. Those values, of which some even have their sign reversed, hang on the gap, and on giving electrons and holes the same relaxation time. r²SCAN usually makes a gap too narrow. HSE06 gives these bands a gap of 0.69 eV.", "The bands have a gap of 0.35 eV, against a gap of 0.44 eV without spin–orbit coupling.", "Within 0.3 eV of their top, the valence bands have maxima at the zone-boundary point k = (0, 0, 1.5) (one valley). Here k is in the reciprocal axes of the conventional cell. Valleys with a barrier of under 15 meV between them count as one. Where two bands cross, the interpolation can make the crossing look like a valley.", "The sums count the calculated bands' states within 1.2 eV of the band edges, with BoltzTraP2's limit on the Fermi function's argument (fd._FD_XMAX) set to 60. For the second set, our script finds the mean squared velocity at each energy in bins of 0.005 meV, on up to eight randomly shifted k-meshes.", "BoltzTraP2 interpolated the bands from 852 k-points that symmetry leaves distinct, and misses further points near the edges by about 1 meV. The crystal's lattice planes lie up to 8.4 Å apart, so each k-point near a band edge was put on a line of 16 across the zone, at right angles to those planes. As a check, the sums were repeated with lines of half as many, and with a Fourier series that is smoother from one line to the next, each time with other random shifts. That changes the given tables of Seebeck coefficients and conductivities by 3% or less, with a coefficient's size taken as at least 86 μV/K and at most 500.", "The undoped values hang on the gap, and the coefficient above all on the assumption that electrons and holes have the same relaxation time. At 300, 600 and 900 K the two sets disagree even in its sign, so the bands alone don't settle it. At 300 K they hold only for a perfect crystal, since a real one's defects can outnumber so few carriers.", "A null Seebeck coefficient at one doping is where the Fermi level would lie over 0.5 eV beyond the gap, which wasn't calculated.", "The remaining notes are on the crystal's structure and ground state.", "The crystal lies 6 meV per atom above another structure of this formula, a measured one (COD 2107252) in space group C2/m.", "In r²SCAN+rVV10, a gap as narrow as this crystal's is often half the real one, or less."]}, "run_times": {"this_property": ["r²SCAN single point, 2 runs (4 atoms): 5 s (100 k-points) and 6 s (392 k-points) on 4 vCPUs (AMD EPYC).", "r²SCAN single point with band energies, 2 runs (4 atoms, 242 k-points): 6 s (bands at 34 k-points) and 23 s (bands at 150 k-points) on 4 vCPUs (AMD EPYC).", "r²SCAN+SOC single point with band energies (4 atoms, 196 k-points, bands at 48 k-points): 10 s on 4 vCPUs (AMD EPYC).", "r²SCAN+SOC single point with band energies, 2 runs (4 atoms, 196 k-points): 6 s (bands at 72 k-points) and 8 s (bands at 69 k-points) on 16 vCPUs (AMD EPYC).", "r²SCAN+SOC single point with band energies, 3 runs (4 atoms, 196 k-points, bands at 235 k-points): 96 s to 1.8 min each on 4 vCPUs (Intel Xeon), summing to 5.2 min.", "BoltzTraP2, band interpolation and Boltzmann transport, 3 runs (4 atoms, 4 bands): from 10 s (444 irreducible k-points) to 12 s (852 irreducible k-points) on 4 vCPUs (AMD EPYC), summing to 34 s.", "BoltzTraP2, band interpolation and search for valleys (4 atoms, 4 bands, 153 irreducible k-points): 3 s on 4 vCPUs (Intel Xeon).", "Together these used 30 vCPU-minutes."]}}